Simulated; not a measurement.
{"series": "Responses to fields and strains: HfO2 with 2 Si on cation sites, in a cell of 32 formula units, as a (001) film", "what_changes": "the strain", "about": "These values are gathered from the members' own records, and the series may have further members that aren't given here. A pair of members is compared in the methods that have both. The methods disagree on it if two put it in opposite orders, each by more than any stated margin, and it's otherwise too close to tell if one is within that margin. Signs are counted likewise. A percentage is null where the mean size is within the margin. Agreement between methods doesn't show that they're right.", "quantities": [{"quantity": "the polar phase's static permittivity normal to the film", "methods_and_checks": ["DFT, for one domain at 0 K, from structures that the learned potential PET-MAD proposed. Each functional has its own relaxations. Against measurements, the static permittivity of stress-free cells in r²SCAN+rVV10 had errors of −31 to +145% (8 values) in HfO2 and its alloys and −11 to +27% (6 values) in ZrO2 and its alloys."], "members": [{"member": "-3%", "r²SCAN+rVV10": 22.2, "r²SCAN": 23.1, "PBEsol": 23.1, "LDA": 21.6}, {"member": "-2%", "r²SCAN+rVV10": 26.9, "r²SCAN": 26.6, "PBEsol": 28.8, "LDA": 23.9}, {"member": "-1%", "r²SCAN+rVV10": 25.7, "r²SCAN": 26.6, "PBEsol": 26.9, "LDA": 25.9}, {"member": "0%", "r²SCAN+rVV10": 25.9, "r²SCAN": 27.3, "PBEsol": 27.0, "LDA": 25.5}, {"member": "1%", "note": "In r²SCAN+rVV10 and PBEsol the polar cell lies 25 to 27% of the way from the pure phase to the tetragonal phase, so its piezoelectric constants can be far from an undistorted one's.", "r²SCAN+rVV10": 26.4, "PBEsol": 27.1, "LDA": 25.0}, {"member": "2%", "note": "No value in r²SCAN+rVV10. It relaxed to a structure nearer to the monoclinic phase."}, {"member": "3%", "note": "No value in r²SCAN+rVV10. It relaxed to a structure nearer to the monoclinic phase."}], "agreement": {"margin": 0.3, "all methods": {"on_each_member's_sign": {"agree": 5, "disagree": 0}, "on_each_pair's_order": {"agree": 4, "disagree": 6}}, "PBEsol against r²SCAN+rVV10": {"on_each_member's_sign": {"agree": 5, "disagree": 0}, "on_each_pair's_order": {"agree": 7, "disagree": 0, "too_close_to_tell": 3}, "mean_difference": 1.16, "mean_absolute_difference_as_percent_of_the_mean_size": 4.6, "mean_absolute_difference_in_changes_between_members_as_percent_of_their_mean_size": 26.7}, "LDA against r²SCAN+rVV10": {"on_each_member's_sign": {"agree": 5, "disagree": 0}, "on_each_pair's_order": {"agree": 4, "disagree": 5, "too_close_to_tell": 1}, "mean_difference": -1.04, "mean_absolute_difference_as_percent_of_the_mean_size": 4.4, "mean_absolute_difference_in_changes_between_members_as_percent_of_their_mean_size": 73.3}, "r²SCAN against r²SCAN+rVV10": {"on_each_member's_sign": {"agree": 4, "disagree": 0}, "on_each_pair's_order": {"agree": 3, "disagree": 1, "too_close_to_tell": 2}, "mean_difference": 0.725, "mean_absolute_difference_as_percent_of_the_mean_size": 3.5, "mean_absolute_difference_in_changes_between_members_as_percent_of_their_mean_size": 35.7}}}, {"quantity": "the polar phase's e33, in C/m²", "methods_and_checks": ["DFT, for one domain at 0 K, from structures that the learned potential PET-MAD proposed. Each functional has its own relaxations. Signs are for an axis along the polarisation, as counted from the fluorite structure. This quantity wasn't checked against measurements in HfO2 or ZrO2."], "members": [{"member": "-3%", "r²SCAN+rVV10": 0.03, "r²SCAN": 0.26, "PBEsol": 0.1, "LDA": -0.22}, {"member": "-2%", "r²SCAN+rVV10": -0.97, "r²SCAN": -0.93, "PBEsol": -0.9, "LDA": -0.94}, {"member": "-1%", "r²SCAN+rVV10": -1.61, "r²SCAN": -1.68, "PBEsol": -1.54, "LDA": -1.61}, {"member": "0%", "r²SCAN+rVV10": -1.92, "r²SCAN": -2.05, "PBEsol": -1.8, "LDA": -1.78}, {"member": "1%", "note": "In r²SCAN+rVV10 and PBEsol the polar cell lies 25 to 27% of the way from the pure phase to the tetragonal phase, so its piezoelectric constants can be far from an undistorted one's.", "r²SCAN+rVV10": -1.88, "PBEsol": -1.8, "LDA": -1.66}, {"member": "2%", "note": "No value in r²SCAN+rVV10. It relaxed to a structure nearer to the monoclinic phase."}, {"member": "3%", "note": "No value in r²SCAN+rVV10. It relaxed to a structure nearer to the monoclinic phase."}], "agreement": {"margin": 0.015, "all methods": {"on_each_member's_sign": {"agree": 4, "disagree": 1}, "on_each_pair's_order": {"agree": 9, "disagree": 0, "too_close_to_tell": 1}}, "PBEsol against r²SCAN+rVV10": {"on_each_member's_sign": {"agree": 5, "disagree": 0}, "on_each_pair's_order": {"agree": 9, "disagree": 0, "too_close_to_tell": 1}, "mean_difference": 0.082, "mean_absolute_difference_as_percent_of_the_mean_size": 6.4, "mean_absolute_difference_in_changes_between_members_as_percent_of_their_mean_size": 2.3}, "LDA against r²SCAN+rVV10": {"on_each_member's_sign": {"agree": 4, "disagree": 1}, "on_each_pair's_order": {"agree": 10, "disagree": 0}, "mean_difference": 0.028, "mean_absolute_difference_as_percent_of_the_mean_size": 10.0, "mean_absolute_difference_in_changes_between_members_as_percent_of_their_mean_size": 22.5}, "r²SCAN against r²SCAN+rVV10": {"on_each_member's_sign": {"agree": 4, "disagree": 0}, "on_each_pair's_order": {"agree": 6, "disagree": 0}, "mean_difference": 0.0175, "mean_absolute_difference_as_percent_of_the_mean_size": 10.4, "mean_absolute_difference_in_changes_between_members_as_percent_of_their_mean_size": 18.3}}}, {"quantity": "the polar phase's d33 with its plane clamped, in pm/V", "methods_and_checks": ["DFT, for one domain at 0 K, from structures that the learned potential PET-MAD proposed. Each functional has its own relaxations. Signs are for an axis along the polarisation, as counted from the fluorite structure. This quantity wasn't checked against measurements in HfO2 or ZrO2."], "members": [{"member": "-3%", "r²SCAN+rVV10": 0.08, "r²SCAN": 0.69, "PBEsol": 0.27, "LDA": -0.55}, {"member": "-2%", "r²SCAN+rVV10": -2.39, "r²SCAN": -2.31, "PBEsol": -2.36, "LDA": -2.25}, {"member": "-1%", "r²SCAN+rVV10": -3.9, "r²SCAN": -4.16, "PBEsol": -3.88, "LDA": -3.86}, {"member": "0%", "note": "Its own record lists a doubt. The polar phase's softest strain has a modulus of 51 GPa in r²SCAN+rVV10, 34 GPa in r²SCAN, 49 GPa in PBEsol and 65 GPa in LDA, so the constants d that involve it are uncertain.", "r²SCAN+rVV10": -4.91, "r²SCAN": -5.42, "PBEsol": -4.82, "LDA": -4.49}, {"member": "1%", "note": "In r²SCAN+rVV10 and PBEsol the polar cell lies 25 to 27% of the way from the pure phase to the tetragonal phase, so its piezoelectric constants can be far from an undistorted one's.", "r²SCAN+rVV10": -4.99, "PBEsol": -5.16, "LDA": -4.3}, {"member": "2%", "note": "No value in r²SCAN+rVV10. It relaxed to a structure nearer to the monoclinic phase."}, {"member": "3%", "note": "No value in r²SCAN+rVV10. It relaxed to a structure nearer to the monoclinic phase."}], "agreement": {"margin": 0.05, "all methods": {"on_each_member's_sign": {"agree": 4, "disagree": 1}, "on_each_pair's_order": {"agree": 9, "disagree": 1}}, "PBEsol against r²SCAN+rVV10": {"on_each_member's_sign": {"agree": 5, "disagree": 0}, "on_each_pair's_order": {"agree": 10, "disagree": 0}, "mean_difference": 0.032, "mean_absolute_difference_as_percent_of_the_mean_size": 3.1, "mean_absolute_difference_in_changes_between_members_as_percent_of_their_mean_size": 6.2}, "LDA against r²SCAN+rVV10": {"on_each_member's_sign": {"agree": 4, "disagree": 1}, "on_each_pair's_order": {"agree": 9, "disagree": 1}, "mean_difference": 0.132, "mean_absolute_difference_as_percent_of_the_mean_size": 11.8, "mean_absolute_difference_in_changes_between_members_as_percent_of_their_mean_size": 23.9}, "r²SCAN against r²SCAN+rVV10": {"on_each_member's_sign": {"agree": 4, "disagree": 0}, "on_each_pair's_order": {"agree": 6, "disagree": 0}, "mean_difference": -0.02, "mean_absolute_difference_as_percent_of_the_mean_size": 12.9, "mean_absolute_difference_in_changes_between_members_as_percent_of_their_mean_size": 22.5}}}, {"quantity": "the tetragonal phase's static permittivity normal to the film, with its fourfold axis along the film's normal", "methods_and_checks": ["DFT, for one domain at 0 K, from structures that the learned potential PET-MAD proposed. Each functional has its own relaxations. Against measurements, the static permittivity of stress-free cells in r²SCAN+rVV10 had errors of −31 to +145% (8 values) in HfO2 and its alloys and −11 to +27% (6 values) in ZrO2 and its alloys."], "members": [{"member": "-3%", "note": "In every method the tetragonal cell has distorted with the cell's own period, and only 27 to 60% of the Hf and Zr that could have eight bonds keep them. That can halve its permittivity.", "r²SCAN+rVV10": 21.6, "r²SCAN": 18.8, "PBEsol": 20.4, "LDA": 20.9}, {"member": "-2%", "note": "In every method the tetragonal cell has distorted with the cell's own period, and only 20 to 47% of the Hf and Zr that could have eight bonds keep them. That can halve its permittivity.", "r²SCAN+rVV10": 20.4, "r²SCAN": 19.2, "PBEsol": 19.7, "LDA": 30.7}], "agreement": {"margin": 0.2, "all methods": {"on_each_member's_sign": {"agree": 2, "disagree": 0}, "on_each_pair's_order": {"agree": 0, "disagree": 1}}, "r²SCAN against r²SCAN+rVV10": {"on_each_member's_sign": {"agree": 2, "disagree": 0}, "on_each_pair's_order": {"agree": 0, "disagree": 1}, "mean_difference": -2.0, "mean_absolute_difference_as_percent_of_the_mean_size": 9.5, "mean_absolute_difference_in_changes_between_members_as_percent_of_their_mean_size": 133.3}, "PBEsol against r²SCAN+rVV10": {"on_each_member's_sign": {"agree": 2, "disagree": 0}, "on_each_pair's_order": {"agree": 1, "disagree": 0}, "mean_difference": -0.95, "mean_absolute_difference_as_percent_of_the_mean_size": 4.5, "mean_absolute_difference_in_changes_between_members_as_percent_of_their_mean_size": 41.7}, "LDA against r²SCAN+rVV10": {"on_each_member's_sign": {"agree": 2, "disagree": 0}, "on_each_pair's_order": {"agree": 0, "disagree": 1}, "mean_difference": 4.8, "mean_absolute_difference_as_percent_of_the_mean_size": 26.2, "mean_absolute_difference_in_changes_between_members_as_percent_of_their_mean_size": 916.7}}}, {"quantity": "the monoclinic phase's static permittivity normal to the film, with its long axis (when stress-free) along the film's normal and its twofold axis in the film's plane", "methods_and_checks": ["DFT, for one domain at 0 K, from structures that the learned potential PET-MAD proposed. Each functional has its own relaxations. Against measurements, the static permittivity of stress-free cells in r²SCAN+rVV10 had errors of −31 to +145% (8 values) in HfO2 and its alloys and −11 to +27% (6 values) in ZrO2 and its alloys."], "members": [{"member": "-3%", "r²SCAN+rVV10": 14.9, "r²SCAN": 15.4, "PBEsol": 15.4, "LDA": 14.6}, {"member": "-2%", "r²SCAN+rVV10": 15.2, "r²SCAN": 14.9, "PBEsol": 15.6, "LDA": 14.7}, {"member": "-1%", "note": "In r²SCAN+rVV10, r²SCAN and LDA the monoclinic cell lies 25 to 27% of the way from the pure phase to the tetragonal phase, so its permittivity can be far from an undistorted one's.", "r²SCAN+rVV10": 16.3, "r²SCAN": 16.4, "PBEsol": 16.8, "LDA": 15.8}], "agreement": {"margin": 0.2, "all methods": {"on_each_member's_sign": {"agree": 3, "disagree": 0}, "on_each_pair's_order": {"agree": 2, "disagree": 1}}, "r²SCAN against r²SCAN+rVV10": {"on_each_member's_sign": {"agree": 3, "disagree": 0}, "on_each_pair's_order": {"agree": 2, "disagree": 1}, "mean_difference": 0.1, "mean_absolute_difference_as_percent_of_the_mean_size": 1.9, "mean_absolute_difference_in_changes_between_members_as_percent_of_their_mean_size": 57.1}, "PBEsol against r²SCAN+rVV10": {"on_each_member's_sign": {"agree": 3, "disagree": 0}, "on_each_pair's_order": {"agree": 2, "disagree": 0, "too_close_to_tell": 1}, "mean_difference": 0.467, "mean_absolute_difference_as_percent_of_the_mean_size": 3.0, "mean_absolute_difference_in_changes_between_members_as_percent_of_their_mean_size": 7.1}, "LDA against r²SCAN+rVV10": {"on_each_member's_sign": {"agree": 3, "disagree": 0}, "on_each_pair's_order": {"agree": 2, "disagree": 0, "too_close_to_tell": 1}, "mean_difference": -0.433, "mean_absolute_difference_as_percent_of_the_mean_size": 2.8, "mean_absolute_difference_in_changes_between_members_as_percent_of_their_mean_size": 14.3}}}, {"quantity": "the tetragonal phase's static permittivity normal to the film, with its fourfold axis in the film's plane", "methods_and_checks": ["DFT, for one domain at 0 K, from structures that the learned potential PET-MAD proposed. Each functional has its own relaxations. Against measurements, the static permittivity of stress-free cells in r²SCAN+rVV10 had errors of −31 to +145% (8 values) in HfO2 and its alloys and −11 to +27% (6 values) in ZrO2 and its alloys."], "members": [{"member": "-1%", "note": "In every method the tetragonal cell has distorted with the cell's own period, and only 43 to 53% of the Hf and Zr that could have eight bonds keep them. That can halve its permittivity.", "r²SCAN+rVV10": 32.9, "r²SCAN": 33.0, "PBEsol": 34.9, "LDA": 33.4}, {"member": "0%", "note": "In every method the tetragonal cell has distorted with the cell's own period, and only 43% of the Hf and Zr that could have eight bonds keep them. That can halve its permittivity.", "r²SCAN+rVV10": 32.4, "r²SCAN": 32.0, "PBEsol": 33.7, "LDA": 32.6}, {"member": "1%", "note": "In every method the tetragonal cell has distorted with the cell's own period, and only 13 to 33% of the Hf and Zr that could have eight bonds keep them. That can halve its permittivity.", "r²SCAN+rVV10": 27.7, "r²SCAN": 26.0, "PBEsol": 27.5, "LDA": 28.7}, {"member": "2%", "note": "In every method the tetragonal cell has distorted with the cell's own period, and only 3 to 7% of the Hf and Zr that could have eight bonds keep them. That can halve its permittivity.", "r²SCAN+rVV10": 24.3, "r²SCAN": 22.1, "PBEsol": 22.9, "LDA": 23.4}, {"member": "3%", "note": "In every method the tetragonal cell has distorted with the cell's own period, and only 0 to 3% of the Hf and Zr that could have eight bonds keep them. That can halve its permittivity.", "r²SCAN+rVV10": 21.0, "r²SCAN": 21.1, "LDA": 21.1}], "agreement": {"margin": 0.3, "all methods": {"on_each_member's_sign": {"agree": 5, "disagree": 0}, "on_each_pair's_order": {"agree": 10, "disagree": 0}}, "r²SCAN against r²SCAN+rVV10": {"on_each_member's_sign": {"agree": 5, "disagree": 0}, "on_each_pair's_order": {"agree": 10, "disagree": 0}, "mean_difference": -0.82, "mean_absolute_difference_as_percent_of_the_mean_size": 3.3, "mean_absolute_difference_in_changes_between_members_as_percent_of_their_mean_size": 20.1}, "LDA against r²SCAN+rVV10": {"on_each_member's_sign": {"agree": 5, "disagree": 0}, "on_each_pair's_order": {"agree": 10, "disagree": 0}, "mean_difference": 0.18, "mean_absolute_difference_as_percent_of_the_mean_size": 2.0, "mean_absolute_difference_in_changes_between_members_as_percent_of_their_mean_size": 13.2}, "PBEsol against r²SCAN+rVV10": {"on_each_member's_sign": {"agree": 4, "disagree": 0}, "on_each_pair's_order": {"agree": 6, "disagree": 0}, "mean_difference": 0.425, "mean_absolute_difference_as_percent_of_the_mean_size": 4.2, "mean_absolute_difference_in_changes_between_members_as_percent_of_their_mean_size": 38.4}}}, {"quantity": "the monoclinic phase's static permittivity normal to the film, with its long axis (when stress-free) in the film's plane and its twofold axis in the film's plane", "methods_and_checks": ["DFT, for one domain at 0 K, from structures that the learned potential PET-MAD proposed. Each functional has its own relaxations. Against measurements, the static permittivity of stress-free cells in r²SCAN+rVV10 had errors of −31 to +145% (8 values) in HfO2 and its alloys and −11 to +27% (6 values) in ZrO2 and its alloys."], "members": [{"member": "0%", "r²SCAN+rVV10": 20.1, "r²SCAN": 20.6, "PBEsol": 20.9, "LDA": 20.0}, {"member": "1%", "r²SCAN+rVV10": 19.6, "r²SCAN": 19.9, "PBEsol": 20.6, "LDA": 19.7}, {"member": "2%", "r²SCAN+rVV10": 19.2, "r²SCAN": 19.7, "PBEsol": 20.1, "LDA": 19.4}, {"member": "3%", "r²SCAN+rVV10": 19.0, "r²SCAN": 19.5, "PBEsol": 19.9, "LDA": 19.0}], "agreement": {"margin": 0.2, "all methods": {"on_each_member's_sign": {"agree": 4, "disagree": 0}, "on_each_pair's_order": {"agree": 4, "disagree": 0, "too_close_to_tell": 2}}, "r²SCAN against r²SCAN+rVV10": {"on_each_member's_sign": {"agree": 4, "disagree": 0}, "on_each_pair's_order": {"agree": 4, "disagree": 0, "too_close_to_tell": 2}, "mean_difference": 0.45, "mean_absolute_difference_as_percent_of_the_mean_size": 2.3, "mean_absolute_difference_in_changes_between_members_as_percent_of_their_mean_size": 16.2}, "PBEsol against r²SCAN+rVV10": {"on_each_member's_sign": {"agree": 4, "disagree": 0}, "on_each_pair's_order": {"agree": 5, "disagree": 0, "too_close_to_tell": 1}, "mean_difference": 0.9, "mean_absolute_difference_as_percent_of_the_mean_size": 4.6, "mean_absolute_difference_in_changes_between_members_as_percent_of_their_mean_size": 16.2}, "LDA against r²SCAN+rVV10": {"on_each_member's_sign": {"agree": 4, "disagree": 0}, "on_each_pair's_order": {"agree": 5, "disagree": 0, "too_close_to_tell": 1}, "mean_difference": 0.05, "mean_absolute_difference_as_percent_of_the_mean_size": 0.5, "mean_absolute_difference_in_changes_between_members_as_percent_of_their_mean_size": 27.0}}}]}